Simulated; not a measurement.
{"formula": "Sc4Pt2Ga5", "space_group": "P2/m", "property": "electric field gradients and quadrupole couplings", "method": {"name": "r²SCAN", "program": "dft", "known_error": "These runs use's own PAW data, which differ from the ground state's."}, "notes": ["The gradients are for atoms at rest. Vzz is the tensor's principal value of largest size. A coupling is the size of eQVzz/h, for the isotope's tabulated quadrupole moment Q (Stone, IAEA, INDC(NDS)-0833, 2021). A site's number counts its element's sites in the structure's order.", "Spin–orbit coupling is left out, which can move the gradients at and beside Pt. In our tests it moved some heavy elements' by next to nothing, and Bi's in Bi₂Se₃ by over half.", "We haven't compared a gradient at Pt with measurement, so the known error doesn't cover it."], "structure": {"cell": {"a": 6.898, "b": 3.227, "c": 9.048, "beta": 94.12}, "sites": [["Sc", "2m", 0.2495, 0, 0.5563], ["Sc", "2m", 0.3288, 0, 0.1209], ["Pt", "2n", 0.4287, 0.5, 0.3535], ["Ga", "1b", 0, 0.5, 0], ["Ga", "2n", 0.0504, 0.5, 0.3025], ["Ga", "2n", 0.3108, 0.5, 0.8435]], "relaxed_in": "r²SCAN", "starting_structure": "a guess, made by putting other elements into a known structure and scaling its cell"}, "values": {"sites": {"Sc1": {"Vzz_1e21_V_per_m2": 1.55, "asymmetry": 0.5, "isotope": "45Sc", "quadrupole_coupling_size_MHz": 8.22, "highest_NQR_line_MHz": 1.72}, "Sc2": {"Vzz_1e21_V_per_m2": 2.21, "asymmetry": 0.45, "isotope": "45Sc", "quadrupole_coupling_size_MHz": 11.8, "highest_NQR_line_MHz": 2.47}, "Pt": {"Vzz_1e21_V_per_m2": 36.9, "asymmetry": 0.3, "Vzz_axis": "along b"}, "Ga1": {"Vzz_1e21_V_per_m2": -8.99, "asymmetry": 0.29, "isotope": "69Ga", "quadrupole_coupling_size_MHz": 37.2, "highest_NQR_line_MHz": 18.8}, "Ga2": {"Vzz_1e21_V_per_m2": -8.09, "asymmetry": 0.45, "isotope": "69Ga", "quadrupole_coupling_size_MHz": 33.4, "highest_NQR_line_MHz": 17.3}, "Ga3": {"Vzz_1e21_V_per_m2": -6.26, "asymmetry": 0.66, "isotope": "69Ga", "quadrupole_coupling_size_MHz": 25.9, "highest_NQR_line_MHz": 13.9}}}, "ground_state": {"method": "r²SCAN", "program": "dft", "energy_above_hull_meV_per_atom": 133, "magnetic_order": "none"}, "notes_on_the_results": {"notes": ["By Löwdin's projections in the DFT code, Pt's d orbitals hold 8.98 electrons, and dxy + dx²−y² − (dxz + dyz)/2 − dz² is −0.06, with z along the axis of Vzz. These counts move charge from anions to cations, so they compare only between sites with like neighbours, and to about 0.03 electron. A positive imbalance makes Vzz more positive, but uneven p orbitals, which aren't counted, often outweigh it.", "The gradient at Pt is what is left of large parts that cancel.", "At Sc1, Sc2, Ga1, Ga2 and Ga3, a coarser mesh of k-points may change the gradient by up to a quarter, or by 0.04 × 10²¹ V/m² where it is small."]}, "run_times": {"this_property": ["r²SCAN single point with electric field gradients (11 atoms, 900 k-points): 63 s on 4 vCPUs (Intel Xeon).", "r²SCAN single point with electric field gradients on a coarser k-mesh as a check (11 atoms, 440 k-points): 72 s on 4 vCPUs (Intel Xeon).", "r²SCAN single point (11 atoms, 440 k-points): 43 s on 16 vCPUs (Intel Xeon).", "Together these used 20 vCPU-minutes."]}}